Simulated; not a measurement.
{"formula": "Li3PmTb2S6", "space_group": "C2/m", "property": "relaxed structure and formation energy", "method": {"name": "r²SCAN", "program": "our DFT code", "known_error": "On compounds of trivalent lanthanides with 4f in the core in our tests, it missed measured volumes by 1.5% and five formation enthalpies by 0.1 eV per atom on average. Its competing phases and elements may have used any of our builds. Put on one zero, their energies agreed within 0.13 meV per atom in nine of ten, but about one magnetic run in fifty ended in another state."}, "notes": ["A learned potential took the relaxation's first steps, and DFT finished it. No distortion of lower symmetry was looked for, except any that an order of spins or orbitals brings, so the crystal may be unstable against one.", "The hull is built from a list of measured and predicted phases of these elements, in the same method. Most of those were relaxed by a learned potential and then loosely by DFT, which in a few left the potential's cell as it was.", "The density takes Pm's mass number as 145.", "A label such as Li1 counts that element's sites, in the structure's order.", "The formation energy is relative to bcc Li, double hcp Pm, hcp Tb (taken without spin, though weak 5d moments would lower that metal by about 20 meV per atom in r²SCAN with 4f frozen) and orthorhombic S₈.", "Our list of phases has no other structure of this formula, so none was compared.", "Pm and Tb are calculated as trivalent, with their 4f electrons held in the core, so those moments and levels are left out. Their PAW files are pslibrary's, regenerated with an added f projector that was set by agreement with VASP.", "Holding 4f in the core leaves false steps in formation energy from one lanthanide to the next. The energy above the hull mostly cancels these steps. A frozen 4f shell overstates the lanthanides' contraction. In our r²SCAN tests against measured cells, insulators' volumes were typically 2% too large with Pr or Nd and 1 to 2% too small with Dy to Tm, against 0.5% too large with Y, La or Lu.", "Promethium has no stable isotope, so this crystal is radioactive.", "The gap in r²SCAN is usually too narrow, but the 4f levels that are left out, above all Pr's and Tb's, can really lie inside a wide gap, and make the real one narrower still."], "structure": {"cell": {"a": 6.857, "b": 11.881, "c": 6.597, "beta": 110.22}, "sites": [["Li", "2a", 0, 0, 0], ["Li", "4g", 0, 0.3296, 0], ["Pm", "2d", 0, 0.5, 0.5], ["Tb", "4h", 0, 0.1664, 0.5], ["S", "4i", 0.2443, 0, 0.7524], ["S", "8j", 0.2467, 0.1698, 0.2486]], "relaxed_in": "r²SCAN", "before_relaxation": {"source": "a calculated one from the Alexandria database", "space_group": "C2/m", "cell": {"a": 6.868, "b": 11.902, "c": 6.594, "beta": 110.24}, "sites": [["Li", "2a", 0, 0, 0], ["Li", "4g", 0, 0.3307, 0], ["Pm", "2d", 0, 0.5, 0.5], ["Tb", "4h", 0, 0.1665, 0.5], ["S", "4i", 0.2451, 0, 0.7534], ["S", "8j", 0.2467, 0.1695, 0.2478]]}}, "values": {"formation_energy_eV_per_atom": -2.098, "energy_above_hull_meV_per_atom": 3, "band_gap_eV": 2.24, "gap_is_direct": false, "least_direct_gap_eV": 2.69, "density_g_per_cm3": 4.45, "volume_Å3_per_atom": 21.01, "magnetic_order_without_4f_moments": "none", "dimensions_of_bonding": 3, "is_polar": false, "nearest_neighbours_Å": {"Li–S": 2.69, "Tb–S": 2.75, "Pm–S": 2.8}, "neighbours": {"Li1": "6 S (2 at 2.71 and 4 at 2.78 Å) [LiS₆ octahedron, angles 87 to 93°]", "Li2": "6 S (2 at 2.69, 2 at 2.77 and 2 at 2.80 Å) [LiS₆ octahedron]", "Pm": "6 S at 2.80 Å [PmS₆ octahedron]", "Tb": "6 S at 2.75 Å [TbS₆ octahedron]", "S1": "3 Li (1 at 2.71 and 2 at 2.80 Å), 2 Tb at 2.75 Å and 1 Pm at 2.80 Å", "S2": "3 Li (1 at 2.69, 1 at 2.77 and 1 at 2.78 Å), 2 Tb at 2.75 Å and 1 Pm at 2.80 Å"}, "shortest_distances_of_other_pairs_Å": {"Li–Tb": 3.83, "Li–Pm": 3.85, "Li–Li": 3.92, "Tb–Tb": 3.95, "Pm–Tb": 3.96}, "lowest_mixture_of_other_formulas": [{"formula": "LiTbS2", "space_group": "R-3m", "share_of_atoms": 0.667, "formation_energy_eV_per_atom": -2.118, "structure_is_from": "the Materials Project"}, {"formula": "Pm2S3", "space_group": "Pnma", "share_of_atoms": 0.208, "formation_energy_eV_per_atom": -2.397, "structure_is_by_analogy": true}, {"formula": "Li2S", "space_group": "Fm-3m", "share_of_atoms": 0.125, "formation_energy_eV_per_atom": -1.511, "structure_is_from": "the Materials Project"}], "energy_above_that_mixture_meV_per_atom": 3}, "notes_on_the_results": {"notes": ["Through its 6 S, each Li shares edges with 6 Li, 2 Pm and 4 Tb, and corners with 2 Pm and 4 Tb. Through its 6 S, Pm shares edges with 6 Li and 6 Tb, and corners with 6 Li. Through its 6 S, Tb shares edges with 6 Li, 3 Pm and 3 Tb, and corners with 6 Li.", "No moments survive from a start with parallel spins.", "The band gap is indirect, from Γ to the zone-boundary point k = (0, 1, 0). The least direct gap lies at the zone-boundary point k = (0.5, 0.5, −0.5). Here k is in the reciprocal axes of the conventional cell."]}, "run_times": {"relaxation_and_ground_state": ["The learned potential PET-OMat, first guess at the structure, which DFT may not use (12 atoms): 10 s on 4 vCPUs (AMD EPYC).", "Our DFT code, r²SCAN single point, 2 runs (12 atoms): 25 s (180 k-points) and 33 s (36 k-points, spin-polarised) on 4 vCPUs (Intel Xeon).", "Our DFT code, r²SCAN relaxation (12 atoms, 36 k-points, 6 steps): 18 s on 4 vCPUs (Intel Xeon).", "Our DFT code, r²SCAN single point with band energies (12 atoms, 36 k-points, bands at 97 k-points): 15 s on 16 vCPUs (Intel Xeon).", "Our DFT code, r²SCAN single point with band energies, 2 runs (12 atoms, 36 k-points): 13 s (bands at 17 k-points) and 23 s (bands at 47 k-points) on 4 vCPUs (Intel Xeon).", "Together these used 12 vCPU-minutes."]}}